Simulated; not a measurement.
{"property": "adsorption energy", "adsorbate": "InMe3", "adsorbate_name": "trimethylindium", "adsorbate_formula": "C3H9In", "surface": "Cu(100), with half a layer of Cl in fourfold hollows (c(2×2))", "definition": "The energy of the slab with one adsorbate, less those of the relaxed clean slab and the free adsorbate, so that a negative one means binding. It has no zero-point, thermal or spin–orbit term.", "method": "Plane-wave PAW DFT, with a dipole correction and Gaussian smearing of 0.2 eV, extrapolated to none. r²SCAN+rVV10 relaxed the slabs at a cutoff of 570 eV with a shifted 2×2 mesh, and their energies are single points with a shifted 4×4 mesh. rev-vdW-DF2 and vdW-DF2 each relaxed the lowest structure and its references again, with no search of its own (so a looser form may be lower in it) and with the slab scaled to its own lattice, at 510 eV (570 for vdW-DF2). The free adsorbate is in a box, at Γ with 0.01 eV of smearing, relaxed from a conformer that the learned potential OrbMol chose. The DFT code's cutoffs are the middle of a smooth edge, and its single points have its search for lower electronic states. The slab's runs have no spin.", "slab": "The slab was cut from the bulk crystal, with 4 atomic layers. The lowest 2 are held at the bulk's places. Its cell has 64 Cu and 8 Cl, and one adsorbate on one side, which is 0.99 per nm².", "search": "The learned potential PET-MAD with D3 and another learned potential proposed poses from 240 starts and 48 further moves. DFT took a few steps in 10 trials, and went on to relax 4. The search was for the whole molecule, and didn't look for its reactions, whose products may lie much lower. Starts were put in contact, so a barrier may lie between the gas and a structure here.", "known_errors": "This sort of face wasn't checked against measurements. On others r²SCAN+rVV10 mostly bound small adsorbates too strongly, with mean errors of 23% for atoms, radicals and CO on bare metals, 31% for other molecules there and 41% on bare conducting compounds. Against the RPA on its own structures, on Cu, Ru, Mo and TiN, r²SCAN+rVV10 bound molecules more strongly by 0.42 eV on average (44%, in 38 cases), and atoms and radicals by 0.45 eV (12%, in 17). rev-vdW-DF2 did so by 21% and 13%. In 70 random cases, two searches that were at least as thorough as this one differed by over 0.05 eV in five (by up to 1.2 eV, or about 50%), and in a sixth only one of them found a minimum with the molecule whole. So a lower structure is missed in a few per cent or more. In 25 cases, 1.3 to 2 times the area moved the energy by 0.02 eV on average (1%), and 0.19 at most. On ten metallic faces two more held layers moved CO's and O's energies by 0.06 eV on average (2%), and by 0.13 at most.", "doubts": ["Some of these results are doubtful; see the notes after them."], "adsorption_energy_eV": {"r²SCAN+rVV10": -0.53, "rev-vdW-DF2": -0.45, "vdW-DF2": -0.61}, "agreement": "The 3 functionals agree on the sign. They span 0.16 eV, or 30% of r²SCAN+rVV10's value.", "log10_of_the_desorption_rate_per_s": {"about": "Only an estimate, which takes the binding energy for the barrier. Its prefactor of 1e16 per second is assumed, and could be off by two or three powers of ten. Each 0.1 eV of error in the energy is about another, and r²SCAN+rVV10 mostly binds too strongly, so the true rate is probably higher, and may lie outside the range. A reaction may come first.", "150 °C": {"r²SCAN+rVV10": 10, "range_over_the_functionals": [9, 11]}, "300 °C": {"r²SCAN+rVV10": 11, "range_over_the_functionals": [11, 12]}}, "in_r²SCAN+rVV10": {"geometry": {"about": "A bond here is a distance within 0.4 Å of the sum of two covalent radii, or 0.3 Å with H, and a partial one within about 0.7 Å.", "binding": "Its In is near enough to the surface's Cl for a long or partial bond.", "bonds_to_the_surface": {"adsorbate In (which had bonds to 3 C) to surface Cl (which had bonds to 4 Cu)": {"ang": [3.0], "bond_index_ICOBI": [0.17]}}, "height_of_its_lowest_In_over_the_outermost_Cl_ang": 2.93, "angles_free_and_adsorbed_deg": {"at its bonded In": [[119.3, 120.0, 120.7], [118.8, 118.8, 122.1]]}, "largest_move_in_the_slab_but_for_H_ang": {"Cl": 0.02}, "shortest_distance_to_its_periodic_images_ang": 4.95}, "parts_of_the_energy_eV": {"straining_the_slab": 0.0, "straining_the_adsorbate": 0.01, "between_its_periodic_images_without_the_slab": 0.0, "joining_the_two_in_those_shapes": -0.54}, "rVV10's_term_within_the_whole_eV": -0.34, "bader_charges_e": {"net_on_the_adsorbate's_atoms": 0.01, "at_its_closest_bonds_before_and_after": {"adsorbate In (which had bonds to 3 C)": [1.23, 1.24], "surface Cl (which had bonds to 4 Cu)": [-0.54, -0.57]}}, "dipole_of_the_free_adsorbate_debye": 0.01, "work_function_clean_and_covered_eV": [5.36, 5.47], "structure": {"about": "In Å, from the slab's nearest atom, with z along the outward normal.", "cell_ang": [[10.07, 0.0, 0.0], [0.0, 10.07, 0.0], [0.0, 0.0, 28.0]], "adsorbate": ["In -0.67 0.01 2.92", "C 0.38 -1.89 3.02", "H 0.02 -2.55 2.23", "H 0.18 -2.39 3.97", "H 1.45 -1.76 2.91", "C 0.37 1.91 3.01", "H 1.45 1.78 2.91", "H 0.17 2.41 3.96", "H 0.02 2.57 2.21", "C -2.85 0.00 2.93", "H -3.26 0.89 2.45", "H -3.25 -0.88 2.44", "H -3.19 0.00 3.97"], "nearest_atoms_of_the_slab": ["Cl 0.00 0.00 0.00", "Cl -2.50 -2.52 -0.01", "Cl -2.50 2.52 -0.01", "Cl -5.03 0.00 -0.02", "Cl 2.53 2.51 -0.02", "Cl 2.53 -2.51 -0.02", "Cl 0.02 5.04 -0.01", "Cu -3.76 -1.26 -1.66", "Cu -3.76 1.26 -1.66", "Cu -1.24 3.78 -1.66"]}}, "as_the_other_functionals_relaxed_it": {"rev-vdW-DF2": {"lattice_longer_by_percent": 1.3, "distance_from_its_In_to_Cl_ang": 3.06}, "vdW-DF2": {"lattice_longer_by_percent": 5.4, "binding": "Its In is near enough to the surface's Cl for a long or partial bond. Within the slab 16 Cu–Cl bonds opened.", "distance_from_its_In_to_Cl_ang": 3.03}}, "orbital_levels_from_the_vacuum_eV": {"about": "An empty level within 1.2 eV of the vacuum is left out.", "r²SCAN+rVV10": {"free_adsorbate": {"highest_filled": -6.04, "lowest_empty": -1.29}}}, "notes_on_the_results": {"doubts": ["In vdW-DF2 the adsorbate moved the slab otherwise than in r²SCAN+rVV10, by up to 1.3 Å."]}, "runs_below": "They are those on the slab with its adsorbate, and any that ran out of memory. The references' had like inputs, and are left out with their warnings. The first steps were stopped after six on purpose, which the DFT code can call a failure.", "run_times": ["relaxations with a learned potential, and not DFT (85 atoms): 37 s on one shared H100.", "search for poses with the learned potential PET-MAD-S 1.6.0 and D3 (85 atoms): 947 s on 16 vCPUs (AMD EPYC).", "r²SCAN+rVV10 first steps from several poses in the DFT code, 3 runs (85 atoms): 933 to 1,425 s each on 8 vCPUs (AMD EPYC, Intel Xeon).", "r²SCAN+rVV10 relaxation, 4 runs (85 atoms): 83 to 158 s each on 8 vCPUs (AMD EPYC, Intel Xeon).", "r²SCAN+rVV10 single point, 4 runs (85 atoms): 432 to 598 s each on 16 vCPUs (AMD EPYC, Intel Xeon).", "rev-vdW-DF2 relaxation (85 atoms): 448 s on 8 vCPUs (AMD EPYC).", "rev-vdW-DF2 single point (85 atoms): 125 s on 16 vCPUs (AMD EPYC).", "vdW-DF2 relaxation (85 atoms): 1,163 s on 8 vCPUs (AMD EPYC).", "vdW-DF2 single point (85 atoms): 291 s on 16 vCPUs (Intel Xeon)."]}